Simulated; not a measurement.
{"formula": "PdS", "space_group": "P4_2/m", "property": "relaxed structure and ground state", "method": {"name": "B3LYP", "program": "dft", "in_general": "The crystal is relaxed with density functional theory in a plane-wave PAW code, using B3LYP, a hybrid functional that was fitted to molecules, with a fifth of exact exchange, with spin. DFT starts from a learned potential's guess (PET-MAD or PET-OMat) where that lies near the starting structure, and from the starting structure too where the guess goes far. A few collinear magnetic orders are tried wherever a moment survives, and the relaxation keeps the starting symmetry unless such an order lowers it. All this is at 0 K, for perfectly ordered crystals, without zero-point energy, spin–orbit coupling, a Hubbard U or long-range dispersion forces. Here r²SCAN relaxes each crystal first and searches its magnetic orders. B3LYP then relaxes it again on a coarser k-mesh, and its energy is corrected to the usual mesh by the change that r²SCAN shows between the two. In HSE06, where we tested it, that leaves an error of about 2 meV per atom in an insulator, and up to 20 in a metal. Where both functionals give a crystal no moments and a gap of over 0.15 eV, and r²SCAN shows that the coarser mesh displaces its structure, that is corrected in the same way."}, "values": {"volume_Å3_per_atom": 18.24, "density_g_per_cm3": 6.3, "formation_energy_eV_per_atom": -0.494, "band_gap_eV": 1.16, "least_direct_gap_eV": 1.35, "magnetic_order": "none"}, "structure": {"cell": {"a": 6.583, "c": 6.735}, "sites": [["Pd", "2c", 0, 0.5, 0], ["Pd", "2e", 0, 0, 0.25], ["Pd", "4j", 0.4654, 0.2562, 0], ["S", "8k", 0.1917, 0.3089, 0.2275]], "relaxed_in": "B3LYP", "starting_structure": "a measured one from the Crystallography Open Database", "before_relaxation": {"space_group": "P4_2/m", "cell": {"a": 6.429, "c": 6.611}, "sites": [["Pd", "2c", 0, 0.5, 0], ["Pd", "2e", 0, 0, 0.25], ["Pd", "4j", 0.4678, 0.2571, 0], ["S", "8k", 0.1936, 0.3075, 0.229]]}}, "measured": ["Measured at an unlisted temperature: a = 6.429 Å and c = 6.611 Å (Brese et al., Acta Crystallographica C, 1985; COD 9013399). The relaxed volume is 6.8% larger. In the measured cell, the relaxed fractional coordinates put every atom within 0.02 Å of its measured place."], "notes_on_the_results": {"notes": ["Relaxed PdS: space group P4_2/m, 16 atoms in the primitive cell, 18.24 Å³ per atom, 6.30 g/cm³", "Neighbours: Pd1 has 4 S at 2.35 Å [PdS₄ square, angles 81 to 99°]. Pd2 has 4 S at 2.40 Å [PdS₄ square]. Pd3 has 4 S (2 at 2.39 and 2 at 2.40 Å) [PdS₄ square, angles 80 to 100°]. S has 4 Pd (1 at 2.35, 1 at 2.39 and 2 at 2.40 Å). The shortest Pd–Pd distance is 3.24 Å.", "Formation energy: −0.494 eV per atom, from fcc Pd (space group Fm-3m, ferromagnetic in the lowest state that our search found in B3LYP, unlike the real metal) and orthorhombic S₈ (space group Fddd).", "Magnetism: no moments. No lower state with moments came from a search in r²SCAN, or from a start with high spins in B3LYP.", "r²SCAN had relaxed the crystal to 17.38 Å³ per atom.", "Band gap (B3LYP): 1.16 eV, indirect, from X to Γ. The least direct gap is 1.35 eV, at Γ. On this structure r²SCAN's gap is 0.13 eV, from Z to Γ, and its least direct gap is 0.22 eV."]}, "run_times": {"this_calculation": ["r²SCAN single point, 6 runs (16 atoms): from 6 s (32 k-points) to 10 s (128 k-points) on 4 vCPUs, summing to 55 s.", "r²SCAN relaxation (16 atoms, 96 k-points, 5 steps): 27 s on 4 vCPUs (Intel Xeon Platinum 8259CL).", "B3LYP single point, 3 runs (16 atoms): from 17 s (54 k-points) to 50 s (32 k-points, spin-polarised) on 16 vCPUs, summing to 93 s.", "B3LYP single point, 2 runs (16 atoms, 32 k-points): 36 s and 2.7 min (spin-polarised) on 16 vCPUs (AMD EPYC).", "PBEsol+U single point (16 atoms, 3×3×3 k-mesh, spin-polarised): 8 s on 4 vCPUs (Intel Xeon 6975P-C).", "B3LYP relaxation (16 atoms, 32 k-points, 6 steps): 77 s on 16 vCPUs (AMD EPYC).", "r²SCAN single point with band energies (16 atoms, 96 k-points, bands at 64 k-points): 15 s on 16 vCPUs (AMD EPYC).", "r²SCAN single point with band energies (16 atoms, 96 k-points, bands at 6 k-points): 9 s on 4 vCPUs (AMD EPYC).", "B3LYP single point with band energies (16 atoms, 54 k-points, bands at 4 k-points): 21 s on 16 vCPUs (AMD EPYC).", "Together these used 1.9 vCPU-hours."]}}